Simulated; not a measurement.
{"formula": "CuCo5S8", "space_group": "F-43m", "property": "electric field gradients and quadrupole couplings", "method": {"name": "r²SCAN", "program": "dft", "known_error": "In our tests on 74 crystals, none a known magnet or with a U, 83 quadrupole couplings lay typically 10% from the measured ones, but small ones can be far off, and in four salts with nearly degenerate d orbitals Fe's Mössbauer splittings were mostly 1.6 to 3 times too large."}, "notes": ["The gradients are for atoms at rest. Vzz is the tensor's principal value of largest size. A coupling is the size of eQVzz/h, for the isotope's tabulated quadrupole moment Q (Stone, IAEA, INDC(NDS)-0833, 2021). A site's number counts its element's sites in the structure's order.", "The gradients are those of the magnetic state, whose order, uneven filling of the orbitals or slight distortion can give a site a gradient or an asymmetry that the structure's symmetry forbids. Where it makes a site's atoms differ, the largest is given. An NQR line leaves out the hyperfine field of that order, which would split it.", "The remaining notes are on the crystal's structure and ground state.", "Without a U, r²SCAN can turn an insulating sulfide or selenide with moments into a metal, as r²SCAN did GaV₄S₈ in our tests, though most such metals had no gap in HSE06 either.", "r²SCAN can give a metal moments that are too large, or that the real one lacks, and can choose the wrong order."], "caution": "Some of these results are doubtful; see the notes after them.", "values": {"sites": {"Cu": {"Vzz_1e21_V_per_m2": 0.0}, "Co1": {"Vzz_1e21_V_per_m2": 0.0}, "Co2": {"Vzz_1e21_V_per_m2": -2.41, "asymmetry": 0.0, "Vzz_axis": "along ⟨111⟩", "isotope": "59Co", "quadrupole_coupling_size_MHz": 24.5, "highest_NQR_line_MHz": 5.25}, "S1": {"Vzz_1e21_V_per_m2": 1.1, "asymmetry": 0.0, "isotope": "33S", "quadrupole_coupling_size_MHz": 1.84, "highest_NQR_line_MHz": 0.922}, "S2": {"Vzz_1e21_V_per_m2": 0.24, "asymmetry": 0.0, "isotope": "33S", "quadrupole_coupling_size_MHz": 0.407, "highest_NQR_line_MHz": 0.203}}}, "structure": {"cell": {"a": 9.431}, "sites": [["Cu", "4a", 0, 0, 0], ["Co", "4c", 0.25, 0.25, 0.25], ["Co", "16e", 0.6259, 0.6259, 0.6259], ["S", "16e", 0.3861, 0.3861, 0.3861], ["S", "16e", 0.8625, 0.8625, 0.8625]], "relaxed_in": "r²SCAN", "starting_structure": "a calculated one from the Materials Project"}, "ground_state": {"method": "r²SCAN", "program": "dft", "energy_above_hull_meV_per_atom": 0, "magnetic_order": "ferromagnetic"}, "notes_on_the_results": {"notes": ["By Löwdin's projections, Co2's d orbitals hold 7.76 electrons, and dxy + dx²−y² − (dxz + dyz)/2 − dz² is −0.05, with z along the axis of Vzz. These counts move charge from anions to cations, so they compare only between sites with like neighbours, and to about 0.03 electron. A positive imbalance makes Vzz more positive, but uneven p orbitals, which aren't counted, often outweigh it.", "At S1 and S2, a coarser mesh of k-points may change the gradient by up to a quarter, or by 0.04 × 10²¹ V/m² where it is small.", "The remaining notes are on the crystal's structure and ground state.", "The Co ions lie on a symmetry axis and, by a rough count from the net moment, may have their d level partly filled. Uniform strains that split it led to no clearly lower state, but no run started from a Jahn–Teller distortion that alternates from ion to ion. So r²SCAN could have missed a gap that needs such a distortion, or an order of the orbitals or charges."]}, "run_times": {"this_property": ["r²SCAN single point with electric field gradients (14 atoms, 1,024 k-points, spin-polarised): 38 s on 16 vCPUs (AMD EPYC).", "r²SCAN single point with electric field gradients (14 atoms, 432 k-points, spin-polarised): 47 s on 4 vCPUs (AMD EPYC).", "r²SCAN single point (14 atoms, 8×8×8 k-mesh, spin-polarised): 91 s on 4 vCPUs (AMD EPYC).", "Together these used 19 vCPU-minutes."]}}